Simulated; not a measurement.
{"formula": "CsCaTiF6", "space_group": "C2/m", "property": "electric field gradients and quadrupole couplings", "method": {"name": "r²SCAN+U (U = 1.4 eV on Ti)", "program": "dft", "known_error": "In our tests on 74 crystals, none a known magnet or with a U, 83 quadrupole couplings lay typically 10% from the measured ones, but small ones can be far off, and in four salts with nearly degenerate d orbitals Fe's Mössbauer splittings were mostly 1.6 to 3 times too large."}, "notes": ["The gradients are for atoms at rest. Vzz is the tensor's principal value of largest size. A coupling is the size of eQVzz/h, for the isotope's tabulated quadrupole moment Q (Stone, IAEA, INDC(NDS)-0833, 2021). A site's number counts its element's sites in the structure's order.", "The gradients are those of the magnetic state, whose order, uneven filling of the orbitals or slight distortion can give a site a gradient or an asymmetry that the structure's symmetry forbids. Where it makes a site's atoms differ, the largest is given. An NQR line leaves out the hyperfine field of that order, which would split it.", "The remaining notes are on the crystal's structure and ground state.", "In our tests on five chlorides and bromides, the gap in r²SCAN with a U was up to 1.5 eV too narrow. We have tested no fluoride, whose gap may be several eV too narrow.", "r²SCAN+U can choose the wrong magnetic order, or give one to a crystal that really has none.", "A U can give moments to a compound with one d electron that really has none, as it does the metal SrVO₃, and VO₂, whose ions really pair.", "With a U, an order of the d orbitals can distort a crystal far more than it really does."], "caution": "The crystal's structure or ground state is in some doubt; see the notes after the results.", "values": {"sites": {"Cs": {"Vzz_1e21_V_per_m2": -1.68, "asymmetry": 0.59, "isotope": "133Cs", "quadrupole_coupling_size_MHz": 0.139, "highest_NQR_line_MHz": 0.029}, "Ca": {"Vzz_1e21_V_per_m2": 3.17, "asymmetry": 0.43, "isotope": "43Ca", "quadrupole_coupling_size_MHz": 3.13, "highest_NQR_line_MHz": 0.657}, "Ti1": {"Vzz_1e21_V_per_m2": 7.69, "asymmetry": 0.56, "Vzz_axis": "along b", "isotope": "49Ti", "quadrupole_coupling_size_MHz": 45.9, "highest_NQR_line_MHz": 9.52}, "Ti2": {"Vzz_1e21_V_per_m2": 8.08, "asymmetry": 0.47, "Vzz_axis": "at 44° to its shortest bond (to F)", "isotope": "49Ti", "quadrupole_coupling_size_MHz": 48.3, "highest_NQR_line_MHz": 10.1}, "F1": {"Vzz_1e21_V_per_m2": 6.96, "asymmetry": 0.19}, "F2": {"Vzz_1e21_V_per_m2": -0.74, "asymmetry": 0.49}, "F3": {"Vzz_1e21_V_per_m2": 3.74, "asymmetry": 0.2}, "F4": {"Vzz_1e21_V_per_m2": 3.69, "asymmetry": 0.3}}}, "structure": {"cell": {"a": 13.228, "b": 7.862, "c": 7.813, "beta": 125.59}, "sites": [["Cs", "4i", 0.3648, 0, 0.6136], ["Ca", "4e", 0.25, 0.25, 0], ["Ti", "2a", 0, 0, 0], ["Ti", "2c", 0, 0, 0.5], ["F", "4i", 0.0375, 0, 0.2868], ["F", "4i", 0.345, 0, 0.1034], ["F", "8j", 0.1239, 0.1805, 0.0963], ["F", "8j", 0.1296, 0.1717, 0.6577]], "relaxed_in": "r²SCAN+U (U = 1.4 eV on Ti)", "starting_structure": "a calculated one from the Alexandria database"}, "ground_state": {"method": "r²SCAN+U", "program": "dft", "energy_above_hull_meV_per_atom": 43, "magnetic_order": "ferromagnetic", "kind_of_order_is_decided_in_this_method": false}, "notes_on_the_results": {"notes": ["The remaining notes are on the crystal's structure and ground state.", "The crystal's relaxation began in space group Imma with 18 atoms in the primitive cell, and didn't keep that symmetry.", "The magnetic order is undecided, since the lowest states are too close to rank with confidence.", "The electrons with a U may settle in several states, and this is the lowest that a search found in this cell."]}, "run_times": {"this_property": ["r²SCAN+U single point with electric field gradients (18 atoms, 128 k-points, spin-polarised): 40 s on 16 vCPUs (Intel Xeon)."]}}